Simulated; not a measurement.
{"formula": "SrCl2", "space_group": "Fm-3m", "property": "the elastic constants, and the bulk, shear and Young's moduli", "method": {"name": "small strains, starting from the crystal as relaxed in optB86b-vdW", "program": "VASP 6.6.1", "run_in": "optB86b-vdW", "as_run": ["VASP strained the relaxed crystal, in optB86b-vdW."], "in_general": "The cell is strained slightly along each independent direction, its atoms are relaxed, and the elastic constants are read from the stresses, in the ground state's own method and magnetic order. The moduli are Hill's means for a dense polycrystal at 0 K. They say how a perfect crystal gives at first, and nothing of when it yields or breaks. Our DFT code, VASP or ABINIT gives the forces and stresses, and our own scripts fit the constants to them. Outside our DFT code they also relax the atoms, and they correct VASP's stress for its cutoff."}, "notes": ["VASP strained the relaxed crystal, in optB86b-vdW."], "values": {"bulk_modulus_in_GPa": 38, "shear_modulus_in_GPa": 15, "Young's_modulus_in_GPa": 39}, "structure": {"cell": {"a": 6.95}, "sites": [["Sr", "4a", 0, 0, 0], ["Cl", "8c", 0.25, 0.25, 0.25]], "relaxed_in": "optB86b-vdW", "starting_structure": "a measured one from the Crystallography Open Database"}, "notes_on_the_results": {"notes": ["Elastic constants in GPa (atoms relaxed under strains of about 1%): C₁₁ = 73.9, C₁₂ = 20.4, C₄₄ = 9.5.", "A polycrystal, by Hill's mean: bulk modulus 38.2 GPa, shear modulus 14.6 GPa, Young's modulus 38.8 GPa, Poisson's ratio 0.33."]}, "run_times": {"this_calculation": ["The learned potential PET-OMat, finite-difference Hessian to precondition DFT's relaxation, 2 runs (3 atoms): 7 to 8 s each on 4 vCPUs (AMD EPYC).", "VASP, optB86b-vdW relaxation in a fixed cell for the elastic constants, 2 runs (3 atoms, 6×6×6 k-mesh, 2 steps): 43 s each on 16 vCPUs (AMD EPYC).", "Together these used 24 vCPU-minutes."]}}